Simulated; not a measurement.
{"formula": "TiW7", "space_group": "P4/mmm", "property": "dilute substitutional solute", "of": {"solute": "Al"}, "method": {"name": "r²SCAN supercell, relaxed in a fixed cell and corrected for its strain", "program": "dft", "known_error": "In pure non-magnetic metals, plain r²SCAN missed 22 measured heats of solution by 0.13 eV on average and up to 0.5, 32 changes of volume by 0.6 Å³ and up to 3.8, with transition metals' the worst, and 18 bindings with a vacancy by 0.07 eV and up to 0.2, and all three heats at saturation were 0.3 to 0.7 eV too high; no compound was checked."}, "notes": ["One atom of Al took the place of one of W or Ti in a supercell of 64 atoms that repeats every 11.0 Å, and the atoms were relaxed in the fixed cell. Each of five unlike sites was calculated.", "An element's sites are numbered in the order in which the structure lists them.", "The values leave out spin–orbit coupling."], "structure": {"cell": {"a": 4.474, "c": 6.326}, "sites": [["Ti", "1a", 0, 0, 0], ["W", "1b", 0, 0, 0.5], ["W", "1c", 0.5, 0.5, 0], ["W", "1d", 0.5, 0.5, 0.5], ["W", "4i", 0, 0.5, 0.2507]], "relaxed_in": "r²SCAN", "starting_structure": "a calculated one from the Open Quantum Materials Database"}, "values": {"replaces": "W", "site": ["W", "4i", 0, 0.5, 0.2507], "heat_of_solution_from_its_element_eV": 0.34, "chemical_potential_of_the_replaced_atom_for_that_heat_from_its_element_eV": -0.03, "heat_of_solution_at_saturation_eV": 0.87, "change_of_volume_Å3_per_solute_atom": -0.4}, "ground_state": {"method": "r²SCAN", "program": "dft", "energy_above_hull_meV_per_atom": 0, "magnetic_order": "none"}, "notes_on_the_results": {"notes": ["Its heat of solution on W4 is 0.34 eV, counted from fcc Al (space group Fm-3m). That is for the growth of the host that favours the solute most, with a chemical potential, counted from the element at 0 K, of −0.03 eV for W, in equilibrium with solid TiW₅ (structure by analogy). The heat would be 0.60 eV on Ti, 0.84 eV on W3, 0.87 eV on W2 and 1.19 eV on W1, in the growth that favours each. At saturation the heat on W4 is 0.87 eV, with chemical potentials, counted from the elements at 0 K, of −0.53 eV for Al and −0.02 eV for W, in equilibrium with solid TiW₈ from OQMD and solid TiAl from the Materials Project. That heat depends on how stable solid TiW₈ really is, for which only a predicted structure was used. The higher the heat at saturation, the less dissolves.", "With the Al on W4, relaxing moves the nearest atoms: 12 W by 0.01 Å inwards on average; 2 Ti by 0.01 Å outwards. The Al stays on the site, and as nearest neighbours has 12 W at 2.75 to 3.15 Å and 2 Ti at 2.76 Å. By the cell's stress and the host's bulk modulus, each atom of Al would shrink the crystal by 0.4 Å³, or 2% of a mean atom's volume. This state has no moments, and no run started with one on the solute.", "On Ti the Al would change the volume by −0.8 Å³, and has 14 W at 2.76 to 3.13 Å. On W3 it would change the volume by −0.7 Å³, and has 14 W at 2.76 to 3.13 Å. On W2 it would change the volume by −0.9 Å³, and has 10 W at 2.77 to 3.13 Å and 4 Ti at 3.12 Å. On W1 it would change the volume by −0.8 Å³, and has 12 W at 2.76 to 3.13 Å and 2 Ti at 3.12 Å.", "No site between the atoms was calculated. Each cell was relaxed again after the Al had been pushed 0.3 Å off its place, so that no symmetry could hold it. That gained no more than 0.02 eV. A lower form may still have been missed. Zero-point motion and the entropy of vibrations are left out."]}, "run_times": {"this_property": ["Choice of a supercell: 4 s on 16 vCPUs (AMD EPYC).", "r²SCAN single point (8 atoms, 1,536 k-points): 12 s on 4 vCPUs (Intel Xeon 6975P-C).", "r²SCAN single point, 2 runs (8 atoms, 1,536 k-points): 26 to 27 s each on 4 vCPUs (AMD EPYC).", "r²SCAN single point, 10 runs (64 atoms): from 40 s (3×3×3 k-mesh, spin-polarised) to 2.5 min (192 k-points) on 16 vCPUs, summing to 12 min.", "r²SCAN relaxation in a fixed cell, 15 runs (64 atoms, 3×3×3 k-mesh): from 24 s (4 steps) to 2.2 min (5 steps) on 16 vCPUs (AMD EPYC), summing to 17 min.", "Together these used 7.8 vCPU-hours.", "Its runs, timed or not, include those on the perfect crystal, but not any shared ones behind its elements' energies and its competing phases."]}}